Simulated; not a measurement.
{"formula": "Si6O7Cl10", "space_group": "P2_1/m", "property": "electric field gradients and quadrupole couplings", "method": {"name": "r²SCAN+rVV10", "program": "dft", "known_error": "In our tests on 74 crystals, 83 quadrupole couplings of various elements lay typically 10% from the measured ones, and within 25% four times in five, though small ones can be far off."}, "notes": ["The gradients are for atoms at rest. Vzz is the tensor's principal value of largest size. A coupling is the size of eQVzz/h, for the isotope's tabulated quadrupole moment Q (Stone, IAEA, INDC(NDS)-0833, 2021). A site's number counts its element's sites in the structure's order.", "The remaining notes are on the crystal's structure and ground state.", "In a crystal of molecules, the gap in r²SCAN+rVV10 was typically 35 to 45% narrower than by G₀W₀ in our tests."], "caution": "Some of these results are doubtful; see the notes after them.", "values": {"sites": {"Si1": {"Vzz_1e21_V_per_m2": -1.57, "asymmetry": 0.9}, "Si2": {"Vzz_1e21_V_per_m2": -1.27, "asymmetry": 0.09}, "Si3": {"Vzz_1e21_V_per_m2": 1.0, "asymmetry": 0.7}, "Si4": {"Vzz_1e21_V_per_m2": 1.33, "asymmetry": 0.54}, "O1": {"Vzz_1e21_V_per_m2": 10.1, "asymmetry": 0.04, "isotope": "17O", "quadrupole_coupling_size_MHz": 6.24, "highest_NQR_line_MHz": 1.87}, "O2": {"Vzz_1e21_V_per_m2": 9.59, "asymmetry": 0.08, "isotope": "17O", "quadrupole_coupling_size_MHz": 5.94, "highest_NQR_line_MHz": 1.78}, "O3": {"Vzz_1e21_V_per_m2": 9.55, "asymmetry": 0.14, "isotope": "17O", "quadrupole_coupling_size_MHz": 5.91, "highest_NQR_line_MHz": 1.77}, "O4": {"Vzz_1e21_V_per_m2": 10.4, "asymmetry": 0.04, "isotope": "17O", "quadrupole_coupling_size_MHz": 6.44, "highest_NQR_line_MHz": 1.93}, "Cl1": {"Vzz_1e21_V_per_m2": 19.5, "asymmetry": 0.02, "Vzz_axis": "towards a neighbouring Si", "isotope": "35Cl", "quadrupole_coupling_size_MHz": 38.5, "highest_NQR_line_MHz": 19.2}, "Cl2": {"Vzz_1e21_V_per_m2": 19.8, "asymmetry": 0.01, "Vzz_axis": "along a (towards a neighbouring Si)", "isotope": "35Cl", "quadrupole_coupling_size_MHz": 39.1, "highest_NQR_line_MHz": 19.5}, "Cl3": {"Vzz_1e21_V_per_m2": 20.1, "asymmetry": 0.02, "Vzz_axis": "towards a neighbouring Si", "isotope": "35Cl", "quadrupole_coupling_size_MHz": 39.7, "highest_NQR_line_MHz": 19.9}, "Cl4": {"Vzz_1e21_V_per_m2": 20.0, "asymmetry": 0.02, "Vzz_axis": "towards a neighbouring Si", "isotope": "35Cl", "quadrupole_coupling_size_MHz": 39.6, "highest_NQR_line_MHz": 19.8}, "Cl5": {"Vzz_1e21_V_per_m2": 19.9, "asymmetry": 0.05, "Vzz_axis": "towards a neighbouring Si", "isotope": "35Cl", "quadrupole_coupling_size_MHz": 39.3, "highest_NQR_line_MHz": 19.7}, "Cl6": {"Vzz_1e21_V_per_m2": 20.0, "asymmetry": 0.05, "Vzz_axis": "towards a neighbouring Si", "isotope": "35Cl", "quadrupole_coupling_size_MHz": 39.5, "highest_NQR_line_MHz": 19.8}}}, "structure": {"cell": {"a": 5.895, "b": 20.518, "c": 8.081, "beta": 99.09}, "sites": [["Si", "2e", 0.1261, 0.25, 0.2293], ["Si", "2e", 0.2759, 0.25, 0.8657], ["Si", "4f", 0.3684, 0.1187, 0.3097], ["Si", "4f", 0.5039, 0.1168, 0.9405], ["O", "2e", 0.1805, 0.25, 0.0413], ["O", "4f", 0.232, 0.186, 0.3271], ["O", "4f", 0.4309, 0.1859, 0.8535], ["O", "4f", 0.4385, 0.1147, 0.1257], ["Cl", "2e", 0.0085, 0.25, 0.6765], ["Cl", "2e", 0.7799, 0.25, 0.2213], ["Cl", "4f", 0.1659, 0.0426, 0.3455], ["Cl", "4f", 0.154, 0.6043, 0.0495], ["Cl", "4f", 0.3364, 0.0442, 0.8031], ["Cl", "4f", 0.3463, 0.6172, 0.5158]], "relaxed_in": "r²SCAN+rVV10", "starting_structure": "a measured one from the Crystallography Open Database"}, "ground_state": {"method": "r²SCAN+rVV10", "program": "dft", "energy_above_hull_meV_per_atom": 17, "magnetic_order": "none"}, "notes_on_the_results": {"notes": ["By Löwdin's projections, Cl3's p orbital along the axis of Vzz holds 1.56 electrons, and the two across it 1.90 each on average; Cl4's p orbital along the axis of Vzz holds 1.56 electrons, and the two across it 1.91 each on average; Cl6's p orbital along the axis of Vzz holds 1.56 electrons, and the two across it 1.90 each on average. These counts move charge from anions to cations, so they compare only between sites with like neighbours, and to about 0.03 electron. In our tests such counts followed large changes of a gradient, but not always those of about 10%.", "Where the asymmetry is near 1, Vzz's sign and axis say little.", "The remaining notes are on the crystal's structure and ground state.", "Its volume ends 6% smaller than in the measured structure from which it began. The calculation leaves out thermal and zero-point expansion."]}, "run_times": {"this_property": ["r²SCAN+rVV10 single point with electric field gradients (46 atoms, 42 k-points): 27 s on 16 vCPUs (AMD EPYC).", "r²SCAN+rVV10 single point (46 atoms, 42 k-points): 41 s on 16 vCPUs (AMD EPYC).", "Together these used 18 vCPU-minutes."]}}